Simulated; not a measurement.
{"formula": "Cu2HgSiTe3S", "space_group": "Cm", "property": "point defect", "of": {"defect": "Cu vacancy"}, "method": {"name": "r²SCAN+rVV10 supercell at one k-point, searched from several starting structures in PBEsol, corrected for its size, and set against HSE06's band edges", "program": "VASP 6.6.1, with our DFT code for the band edges and the permittivity, and pydefect 0.10.1 for the correction"}, "notes": ["The remaining notes are on the crystal's structure and ground state.", "r²SCAN+rVV10 puts Cu's and Ag's filled d levels too high, so such a compound's gap is typically 0.6 to 1.1 eV too narrow, and can close."], "caution": "Some of these results are doubtful; see the notes after them.", "structure": {"cell": {"a": 8.411, "b": 8.466, "c": 7.002, "beta": 125.91}, "sites": [["Cu", "4b", 0, 0.2233, 0], ["Hg", "2a", 0.5018, 0, 0.4775], ["Si", "2a", 0.0093, 0, 0.455], ["Te", "2a", 0.6353, 0, 0.1895], ["Te", "4b", 0.1296, 0.2261, 0.7465], ["S", "2a", 0.0992, 0, 0.2227]], "relaxed_in": "r²SCAN+rVV10", "starting_structure": "a calculated one from the Open Quantum Materials Database"}, "values": {"host_band_gap_eV": 0.79, "stable_charges": [0, -1], "transition_levels": [{"charges": "0/-1", "above_valence_band_eV": 0.02, "below_conduction_band_eV": 0.77, "kind": "shallow acceptor"}], "formation_energy_with_fermi_level_at_valence_band_top_eV": {"0": 0.48, "-1": 0.5}, "formation_energy_with_fermi_level_in_mid_gap_eV": 0.11, "growth_for_these_energies": {"favours_the_defect": "most", "chemical_potentials_from_elements_at_0_K_eV": {"Cu": -0.04}, "in_equilibrium_with": ["the phases into which the crystal would decompose, in its place", "solid Cu₄Si from our own calculations", "solid SiS₂ from the Materials Project", "solid Cu₅Si₂S₇ (structure by analogy)"]}}, "ground_state": {"method": "r²SCAN+rVV10", "program": "our DFT code", "energy_above_hull_meV_per_atom": 45, "magnetic_order": "none"}, "notes_on_the_results": {"notes": ["Charges from +1 to −1 were calculated, in a supercell of 48 atoms whose images lie 11.0 Å apart. There, at one mean-value k-point, away from Γ, VASP relaxed six defect structures with PBEsol, and then, with r²SCAN+rVV10, the best at each charge that the defect held. A relaxation stops, often at its first step in the second functional, once it is predicted to gain under 4 meV more in the first or 8 meV in the second, and that gain is counted. One that runs out of steps may have up to 50 meV left. The size correction (after Kumagai and Oba) uses a static permittivity of 12.1 to 16.6 by axis, from our DFT code's perturbation theory with r²SCAN. That functional gives this crystal a direct gap of only 0.38 eV, so the permittivity is a rough one, from a coarse k-mesh that avoids the points of high symmetry.", "Aligned by the mean electrostatic potential, HSE06's valence-band top lies 0.44 eV below r²SCAN+rVV10's, and its conduction-band bottom 0.13 eV above r²SCAN+rVV10's, whose gap is 0.22 eV with the supercell's settings. These values leave out spin–orbit coupling, which narrows the ground state's gap by 0.06 eV. Unless it is said below, a deep level stays put while those edges move, so its depth changes by that edge's shift.", "The level (0/−1) is shallow: no deeper state of its hole was found by a search that began in PBEsol, and a hydrogen-like model with a calculated band mass of 0.34 free-electron masses binds it by roughly 0.021 eV.", "At a charge of −1, its nearest S (at first 2.27 Å away) moves by under 0.05 Å on average, and its 3 nearest Te (at first 2.56 to 2.60 Å away) move about 0.15 Å inwards.", "These energies put the crystal 45 meV per atom above its competing phases of other formulas, so it is taken as level with them, which narrows the chemical potentials' range or fixes them.", "With the Fermi level less than 0.29 eV below the conduction-band bottom its energy is below zero, so it would form until it had pushed the Fermi level back."], "on_the_method": {"known_error": "This sort of defect wasn't checked systematically, but donors' levels deeper than 0.1 eV were 0.4 eV from measured ones on average, and anion vacancies' 0.6 eV; formation energies were 0.5 eV off for Schottky and Frenkel pairs, nearly all in halides, and a like calculation of neutral oxygen vacancies was 0.8 eV off."}}, "run_times": {"this_property": ["Our DFT code, r²SCAN single point, 2 runs (8 atoms): 10 s (48 k-points) and 29 s (200 k-points) on 4 vCPUs (AMD EPYC).", "Our DFT code, r²SCAN single point with band energies (8 atoms, 120 k-points, bands at 172 k-points): 16 s on 16 vCPUs (AMD EPYC).", "Our DFT code, r²SCAN single point with band energies (8 atoms, 120 k-points, bands at 10 k-points): 18 s on 4 vCPUs (AMD EPYC).", "Our DFT code, HSE06 single point with band energies, 2 runs (8 atoms, 75 k-points): 2.0 min (bands at 2 k-points) and 2.6 min (bands at 5 k-points) on 16 vCPUs (AMD EPYC).", "Our DFT code, HSE06 single point (8 atoms, 75 k-points): 38 s on 16 vCPUs (AMD EPYC).", "Our DFT code, r²SCAN single point with band energies (8 atoms, 100 k-points, bands at 4 k-points): 21 s on 4 vCPUs (Intel Xeon Platinum 8488C).", "Our DFT code, r²SCAN DFPT permittivity and Born charges with their ground state (8 atoms, 45 k-points): 9.5 min on 4 vCPUs (Intel Xeon 6975P-C).", "Our DFT code, r²SCAN DFPT Γ-point phonons with their ground state (8 atoms, 45 k-points): 36 min on 4 vCPUs (AMD EPYC 9R45).", "pydefect, finite-size charge corrections, 5 runs: 3 s each on 4 vCPUs (AMD EPYC), summing to 15 s.", "Its runs, timed or not, include those on the perfect crystal, and any on an element, but not those behind its hull of competing phases."]}}